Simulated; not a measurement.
{"formula": "Sr5(BO3)3Br", "space_group": "C222_1", "property": "band gap under pressure", "method": {"name": "r²SCAN, from cells of slightly less and more volume with the shape and atoms relaxed, at 0 K", "program": "dft", "known_error": "In our tests of r²SCAN on nine mostly stiff crystals without moments, the gap's dE/d ln V was on average 1.0 eV from the measured one and its dE/dP 7 meV per GPa, though a soft crystal's error per GPa can be many times that."}, "notes": ["The remaining notes are on the crystal's structure and ground state.", "The gap in r²SCAN is typically 20 to 30% too narrow, by our tests."], "structure": {"cell": {"a": 10.052, "b": 14.142, "c": 7.584}, "sites": [["Sr", "4a", 0.2423, 0, 0], ["Sr", "4b", 0, 0.3631, 0.25], ["Sr", "4b", 0, 0.6355, 0.25], ["Sr", "8c", 0.1375, 0.1305, 0.4282], ["B", "4a", 0.627, 0, 0], ["B", "8c", 0.1947, 0.2113, 0.0278], ["O", "4a", 0.4887, 0, 0], ["O", "8c", 0.1174, 0.1469, 0.1166], ["O", "8c", 0.1429, 0.2988, 0.986], ["O", "8c", 0.1738, 0.3112, 0.4856], ["O", "8c", 0.1918, 0.498, 0.8399], ["Br", "4b", 0, 0.9378, 0.25]], "relaxed_in": "r²SCAN", "starting_structure": "a calculated one from the Materials Project"}, "values": {"gap_slope_with_pressure_meV_per_GPa": 65.9, "gap_slope_with_log_volume_eV": -4.98, "least_direct_gap_slope_with_log_volume_eV": -5.32, "hydrostatic_bulk_modulus_GPa": 75.4}, "ground_state": {"method": "r²SCAN", "program": "dft", "energy_above_hull_meV_per_atom": 10, "band_gap_eV": 4.62, "magnetic_order": "none"}, "notes_on_the_results": {"notes": ["With 2% less and more volume (steps of 0.02 in ln V), and the shape and atoms relaxed, the pressure changes by +1.58 and −1.44 GPa, which is a bulk modulus of 75.4 GPa. Each 1% of volume changes a by 0.22%, b by 0.47% and c by 0.31%.", "The r²SCAN gap changes by +100 meV when squeezed and by −99 meV when stretched, so dE/d ln V is −4.98 eV and dE/dP is 65.9 meV per GPa.", "The least direct gap changes by +107 meV when squeezed and by −106 meV when stretched, so its dE/d ln V is −5.32 eV and its dE/dP is 70.5 meV per GPa."]}, "run_times": {"this_property": ["r²SCAN relaxation in a fixed cell, 6 runs (36 atoms, 72 k-points): from 23 s (1 step) to 69 s (5 steps) on 16 vCPUs, summing to 4.1 min.", "r²SCAN single point with band energies, 3 runs (36 atoms, 3×3×3 k-mesh, bands at 31 k-points): 17 to 25 s each on 16 vCPUs (AMD EPYC), summing to 64 s.", "Together these used 83 vCPU-minutes."]}}